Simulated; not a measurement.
{"formula": "BaMgCo2F8", "space_group": "P-1", "property": "dielectric response", "method": {"name": "r²SCAN+U (U = 2.3 eV on Co) finite displacements for the vibrations and the Born charges, by forces and Berry phases, and HSE06 perturbation theory for the electronic permittivity, at 0 K, in its magnetic order", "program": "dft", "known_error": "In our tests of this method on magnetic insulators in which HSE06 gave a value, most of them with a U, the electronic permittivity was typically 5% from the measured one (12 crystals, whose mean errors reached 10%), and the static one typically 7% (15, many measured at room temperature, whose mean errors reached 21%)."}, "notes": ["Perturbation theory here doesn't take r²SCAN with spin, so the electronic permittivity is HSE06's, on the same structure.", "The indices and the reflectance, at normal incidence, hold well below the gap and above the vibrations, and the polarisability is by Clausius and Mossotti's relation. A single permittivity is a mean over directions, and the single index and the reflectance follow from the mean electronic permittivity. The principal indices are listed lowest first, and the birefringence is their spread.", "Tensors have x along a and y in the plane of a and b, and a Born tensor is that of the atom at its site's listed position, with a row for each direction of the field. An element's sites are numbered in the structure's order.", "The listed frequencies are harmonic, at Γ and transverse, with each degenerate set given once. Stability away from Γ wasn't calculated.", "The remaining notes are on the crystal's structure and ground state.", "In our tests on five chlorides and bromides, the gap in r²SCAN with a U was up to 1.5 eV too narrow. We have tested no fluoride, whose gap may be several eV too narrow.", "r²SCAN+U can choose the wrong magnetic order, or give one to a crystal that really has none."], "structure": {"cell": {"a": 4.489, "b": 4.93, "c": 7.709, "alpha": 94.31, "beta": 92.99, "gamma": 92.76}, "sites": [["Ba", "1a", 0, 0, 0], ["Mg", "1b", 0, 0, 0.5], ["Co", "2i", 0.4831, 0.5291, 0.6932], ["F", "2i", 0.1448, 0.2294, 0.3194], ["F", "2i", 0.1842, 0.2306, 0.7111], ["F", "2i", 0.3318, 0.7314, 0.4873], ["F", "2i", 0.4512, 0.727, 0.9184]], "relaxed_in": "r²SCAN+U (U = 2.3 eV on Co)", "starting_structure": "a calculated one from the Alexandria database"}, "values": {"static_permittivity": 6.99, "electronic_permittivity": 2.19, "ionic_permittivity": 4.8, "refractive_index": 1.48, "principal_refractive_indices": [1.445, 1.488, 1.506], "birefringence": 0.061, "reflectance_below_the_gap": 0.037, "electronic_polarisability_Å3_per_formula_unit": 11.5, "static_permittivity_tensor": [[7.82, 0.33, 0.06], [0.33, 6.95, 0], [0.06, 0, 6.21]], "electronic_permittivity_tensor": [[2.18, 0.05, -0.02], [0.05, 2.15, 0.06], [-0.02, 0.06, 2.24]], "born_charges_e": [{"site": "Ba", "mean": 2.66, "tensor": [[2.9, 0.04, -0.11], [0.01, 2.23, 0.12], [-0.17, 0.25, 2.84]]}, {"site": "Mg", "mean": 2.13, "tensor": [[2.1, 0.01, -0.01], [-0.09, 2.25, 0.05], [0.02, -0.04, 2.04]]}, {"site": "Co", "mean": 2.13, "tensor": [[2.01, 0.31, -0.18], [0.34, 2.12, 0.27], [-0.13, 0.23, 2.25]]}, {"site": "F1", "mean": -1.13, "tensor": [[-1.17, -0.36, 0.03], [-0.29, -1.06, -0.03], [-0.04, -0.07, -1.15]]}, {"site": "F2", "mean": -1.11, "tensor": [[-1.03, -0.39, 0.07], [-0.38, -1.23, 0.07], [0.09, 0.08, -1.08]]}, {"site": "F3", "mean": -1.1, "tensor": [[-1.02, 0.31, 0.02], [0.28, -1.08, -0.08], [0.02, 0, -1.2]]}, {"site": "F4", "mean": -1.18, "tensor": [[-1.29, 0.12, 0.12], [0.1, -1.0, -0.32], [0.13, -0.35, -1.27]]}], "infrared_active_frequencies_cm-1": [65, 87, 117, 130, 149, 187, 200, 217, 233, 269, 290, 341, 360, 373, 390, 418, 441, 501], "permittivity_that_each_adds": [0.15, 0.66, 0.34, 0.37, 0.82, 0.07, 0.46, 0.37, 0.28, 0.11, 0.07, 0.09, 0.26, 0.01, 0.1, 0.32, 0.27, 0.05], "other_optical_frequencies_cm-1": [101, 113, 145, 161, 178, 205, 253, 263, 284, 308, 331, 357, 419, 475, 491], "highest_polar_longitudinal_frequency_cm-1": 559}, "ground_state": {"method": "r²SCAN+U", "program": "dft", "energy_above_hull_meV_per_atom": 106, "magnetic_order": "antiferromagnetic"}, "notes_on_the_results": {"notes": ["Of the 4.80 that the ions add to the mean permittivity, 0.82 comes from the vibration at 149 cm⁻¹ (kinetic energy 58% F and 32% Co), 0.66 from that at 87 cm⁻¹ (64% Ba, 21% F and 10% Co) and 0.46 from that at 200 cm⁻¹ (81% F). The lowest vibration that adds 0.1 or more is at 65 cm⁻¹ (42% Ba, 38% F and 15% Co), and adds 0.15. The polar vibrations' mean frequency, weighted by what each adds and taken over inverse squares, is 141 cm⁻¹.", "The lowest optical vibration's kinetic energy is 42% Ba, 38% F and 15% Co, and the highest one's 71% F and 28% Mg.", "The structure's symmetry forbids piezoelectricity.", "For comparison, the crystal was relaxed again and calculated wholly in PBEsol, with a U of 3.32 eV on Co. Its volume there is 0.2% smaller. Its gap on the k-mesh is then 3.27 eV. That gives a mean electronic permittivity of 2.42 and a static one of 7.62, with the lowest vibration at 64 cm⁻¹. That relaxation, and any run in PBEsol with phonons or Berry phases, count in this record's times, but not in its values."]}, "run_times": {"this_property": ["r²SCAN+U finite-difference Γ-point phonons with their ground state (24 atoms, 36 k-points, spin-polarised): 28 min on 16 vCPUs (Intel Xeon).", "r²SCAN+U single point with Berry-phase polarisation, 37 runs (24 atoms, 45 k-points, spin-polarised): 20 to 79 s each on 16 vCPUs (Intel Xeon), summing to 30 min.", "HSE06 single point (24 atoms, 12 k-points, spin-polarised): 6.5 min on 16 vCPUs (Intel Xeon).", "HSE06 DFPT permittivity and Born charges with their ground state (24 atoms, 12 k-points, further k-points of its own for the field's response, spin-polarised): 9.4 min on 32 vCPUs (Intel Xeon).", "PBEsol+U single point, 3 runs (24 atoms, spin-polarised): from 10 s (36 k-points) to 46 s (128 k-points) on 16 vCPUs (Intel Xeon), summing to 78 s.", "PBEsol+U single point, 2 runs (24 atoms, 16 k-points, spin-polarised, light settings): 17 s each on 4 vCPUs (Intel Xeon).", "PBEsol+U search for the lowest filling of the orbitals, 2 runs (24 atoms, 12 k-points, spin-polarised, light settings): 20 to 72 s each on 4 vCPUs (Intel Xeon).", "PBEsol+U relaxation (24 atoms, 36 k-points, spin-polarised, 6 steps): 28 s on 16 vCPUs (Intel Xeon).", "PBEsol+U single point with band energies, 2 runs (24 atoms, 128 k-points, spin-polarised): 29 s (bands at 15 k-points) and 64 s (bands at 136 k-points) on 16 vCPUs (Intel Xeon).", "PBEsol+U DFPT Γ-point phonons, permittivity and Born charges with their ground state (24 atoms, 36 k-points, spin-polarised): 1.8 h on 16 vCPUs (Intel Xeon).", "Together these used 52 vCPU-hours."]}}